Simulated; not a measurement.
{"material": "amorphous Hf₄₇Zr₄₀Ti₁₃ oxide", "nominal_atomic_percent": {"Hf": 15.67, "O": 66.67, "Ti": 4.33, "Zr": 13.33}, "how_its_cells_were_made": "The learned potential PET-MAD-S 1.6 cooled 6 melts of about 100 atoms (starting temperature 3800 to 4400 K) at 84 to 97 K/ps, with its pressure corrected to DFT's, to 45% of their starting temperature, and then to 300 K in a few ps. VASP, in r²SCAN+rVV10 without spin, then relaxed each glass's atoms and volume at 0 K. Springs kept the hot anions from pairing. So fast a quench leaves more disorder than a real glass has, and the composition may really crystallise or unmix.", "cells": 6, "density": {"method": "The volume that VASP's r²SCAN+rVV10 gave after the learned potential's quench.", "known_error": "It was 4% from the measured density (root mean square) in 45 oxide glasses and dense films.", "g_per_cm3": 7.44}, "thermal_conductivity": {"method": "Calculated by the harmonic theory of Allen and Feldman, in r²SCAN+rVV10 without spin, by our plane-wave PAW DFT code. That relaxed each cell's atoms again at its volume, to 0.003 eV/Å, and found its force constants by perturbation theory, at 500 eV and Γ. They were interpolated to 4×4×4 wavevectors, with the long-ranged forces of the Born charges. A mode's diffusivity sums its couplings to the others by the heat flux, and we gave that sum's delta function a Gaussian's standard deviation of 1.1 to 1.2 meV, which is four spacings of the lower half of the modes. The modes have Bose–Einstein statistics, and the structure is frozen at every temperature. Anharmonicity, the long free paths of sound waves, any electrons' heat and a film's interfaces are left out.", "known_error": "It usually reads low, and it failed its check on films. For about 55 bulk oxide glasses at room temperature, it gave a median 0.8 of the measured value, and 0.65 to 1.1 for eight in ten. About a quarter of those were measured as diffusivities, which we multiplied by our own heat capacities. For 19 oxide and nitride films the median was 0.8 too, but that range was 0.5 to 1.6, and it predicted the changes between one laboratory's films no better than assuming none. In–Zn and In–Ga–Zn oxides read 0.45 to 0.75, and no oxide of Hf or Zr could be checked. Other temperatures are nearly unchecked, and the cold values can be much lower still, as Si₃N₄'s was at 100 K.", "numerical_tests": "In tests on three to fourteen oxide cells each, other k-points, a higher cutoff or HSE06 moved the value at 300 K by under 2%. Twice the atoms moved Al₂O₃'s by 2%, and SiO₂'s by −1 ± 8%. VASP's force constants, with our own sum, agreed within 3% in two cells.", "cautions": ["Some of these results are doubtful; see the notes after them."], "at_300_k_w_per_m_k": 0.952, "its_standard_error_over_the_cells": 0.02, "by_cell_at_300_k_w_per_m_k": {"1": 0.967, "2": 0.983, "3": 0.894, "4": 0.952, "5": 0.993, "6": 0.925}, "thermal_diffusivity_at_300_k_mm2_per_s": 0.36, "by_temperature_w_per_m_k": {"100 K": 0.434, "150 K": 0.627, "200 K": 0.773, "250 K": 0.878, "300 K": 0.952, "400 K": 1.05, "500 K": 1.1, "600 K": 1.13}, "notes_on_the_results": {"cautions": ["In cell 5, the Bragg reflections are near or over our limit for a glass, so there may be some crystalline order.", "In cell 4, some interpolated modes away from Γ are imaginary, and are left out."]}}, "minimum_thermal_conductivity": {"method": "Cahill and Pohl's formula, for comparison, with the speeds of sound from Voigt's averages of VASP's r²SCAN+rVV10 elastic constants. For those a learned potential proposed how the ions follow a strain.", "known_error": "For about 75 oxides and nitrides, the value at 300 K was a median 1.0 times the measured one, and 0.7 to 1.6 for eight in ten. Such cells' Young's moduli average about a fifth under the measured ones, so the speeds are probably a tenth low.", "longitudinal_and_transverse_speeds_km_per_s": [5.36, 2.79], "at_300_k_w_per_m_k": 1.0, "at_high_temperature_w_per_m_k": 1.2}, "thermodynamics": {"method": "Our harmonic sums over the same r²SCAN+rVV10 modes of our DFT code, at constant volume.", "known_error": "They weren't checked against measurements. They leave out anharmonicity, expansion, the glass transition and the configurational entropy.", "heat_capacity_j_per_g_k": {"100 K": 0.139, "150 K": 0.216, "200 K": 0.277, "250 K": 0.322, "300 K": 0.355, "400 K": 0.397, "500 K": 0.421, "600 K": 0.435}, "vibrational_entropy_at_300_k_j_per_k_and_mole_of_atoms": 19.0, "zero_point_energy_mev_per_atom": 69.1}, "vibrations": {"method": "Our sums over the same harmonic r²SCAN+rVV10 modes and Allen–Feldman diffusivities of our DFT code, with the cells pooled. A participation ratio is 1 where all atoms share a mode's energy equally.", "known_error": "They weren't checked against measurements. In four cells of various glasses, VASP's wavenumbers agreed within about 5 cm⁻¹ (root mean square). So small a cell describes the lowest band poorly, and overstates a localised mode's participation ratio.", "columns": ["per cent of the modes", "their mean diffusivity in mm²/s", "per cent of the conductivity at 300 K", "their mean participation ratio at Γ", "per cent of the infrared intensity at Γ, by the Born charges of every cell"], "by_wavenumber_per_cm": {"0 to 50": [1.3, 0.974, 4.5, 0.09, 0.1], "50 to 100": [6.5, 0.512, 12.1, 0.21, 0.7], "100 to 150": [8.9, 0.405, 12.9, 0.25, 1.6], "150 to 200": [8.3, 0.388, 11.2, 0.34, 3.9], "200 to 250": [8.5, 0.333, 9.5, 0.4, 7.0], "250 to 300": [8.1, 0.322, 8.4, 0.41, 12.8], "300 to 350": [7.8, 0.324, 7.7, 0.42, 14.0], "350 to 400": [7.7, 0.339, 7.4, 0.4, 15.9], "400 to 450": [7.3, 0.335, 6.5, 0.39, 11.3], "450 to 500": [7.4, 0.318, 5.8, 0.37, 10.0], "500 to 550": [7.0, 0.3, 4.7, 0.34, 7.5], "550 to 600": [5.8, 0.277, 3.3, 0.32, 5.0], "600 to 650": [3.9, 0.273, 2.0, 0.3, 3.0], "650 to 700": [3.4, 0.29, 1.6, 0.3, 2.2], "700 to 750": [3.4, 0.283, 1.4, 0.25, 1.8], "750 to 800": [2.8, 0.222, 0.8, 0.18, 1.4], "800 to 850": [1.4, 0.096, 0.2, 0.07, 0.9], "850 to 900": [0.2, 0.104, 0.0, 0.05, 0.4], "900 to 950": [0.1, 0.117, 0.0, 0.03, 0.3]}}, "dielectric_response": {"method": "Perturbation theory in r²SCAN+rVV10 by our DFT code, on a shifted 2×2×2 mesh, with the ions' part from the harmonic modes at Γ. One soft mode can dominate that part in a cell, so these are medians over every cell.", "known_error": "These weren't themselves checked against measurements. In 356 oxide cells both constants were a median 2% above those of a method in VASP, whose static constant erred by about 25% against measured oxides. That one was 1.6 to 1.8 times too high for five of nine films with much La or Zr, and only 0.4 to 0.6 of the four highest measured constants, those of Nb₂O₅, SrTa₂O₆, LaLuO₃ and a bismuth borate.", "electronic_dielectric_constant": 4.86, "static_dielectric_constant": 25.8, "mean_born_charges_e": {"Hf": 5.18, "O": -2.58, "Ti": 4.89, "Zr": 5.2}}, "run_times": ["r²SCAN+rVV10 relaxation, perturbation theory with a field and Allen–Feldman sums in our DFT code, 6 runs (99 to 102 atoms): 554 to 769 s each on 16 vCPUs (AMD EPYC)."]}